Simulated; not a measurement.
{"formula": "InAsSe3", "space_group": "Cmc2_1", "property": "point defect", "of": {"defect": "In vacancy"}, "method": {"name": "HSE06 supercell at one k-point, with the atoms held where r²SCAN+rVV10 left them after a search in PBEsol, and corrected for its size", "program": "VASP 6.6.1, with our DFT code for the band gap and the permittivities, and pydefect 0.10.1 for the correction"}, "notes": ["Charges from +3 to −3 were calculated, in a supercell of 50 atoms whose images lie 10.1 Å apart. There, at one mean-value k-point, away from Γ, VASP relaxed 38 defect structures with PBEsol, and then, with r²SCAN+rVV10, the best at each charge that the defect held. A relaxation stops, often at its first step in the second functional, once it is predicted to gain under 4 meV more in the first or 8 meV in the second, and that gain is counted. One that runs out of steps may have up to 50 meV left. The size correction (after Kumagai and Oba) uses a static permittivity of 11 to 65 by axis.", "VASP then ran HSE06 on six of the defect's structures and on the perfect cell, with the atoms held. Those are the states that were stable in r²SCAN or might become so, and the hybrid hasn't tested any other charge. The valence-band top is the perfect cell's highest level, moved by r²SCAN's step from its k-point to the true top, and the gap of 1.2 eV is HSE06's by our DFT code."], "caution": "Some of these results are doubtful; see the notes after them.", "values": {"host_band_gap_eV": 1.22, "stable_charges": [3, 1, -3], "further_charges_may_be_stable": true, "transition_levels": [{"charges": "+3/+1", "above_valence_band_eV": 0.08, "below_conduction_band_eV": 1.14}, {"charges": "+1/-3", "above_valence_band_eV": 0.56, "below_conduction_band_eV": 0.66}]}, "structure": {"cell": {"a": 3.855, "b": 19.414, "c": 6.598}, "sites": [["In", "4a", 0, 0.162, 0], ["As", "4a", 0, 0.3522, 0.0001], ["Se", "4a", 0, 0.0791, 0.3424], ["Se", "4a", 0, 0.2502, 0.6535], ["Se", "4a", 0, 0.4164, 0.3236]], "relaxed_in": "r²SCAN+rVV10", "starting_structure": "a calculated one from the Alexandria database"}, "ground_state": {"method": "r²SCAN+rVV10", "program": "our DFT code", "energy_above_hull_meV_per_atom": 4, "magnetic_order": "none"}, "notes_on_the_results": {"notes": ["As the Fermi level rises through the gap, the defect's charge goes from +3 to +1, then −3. (+3/+1) lies 0.08 eV above the valence-band top and 1.14 eV below the conduction-band bottom. It takes more than one electron at once, and there the charge +2 lies at most 0.08 eV higher (which is what a free hole adds to the charge of +1), so the size of any negative U isn't known. (+1/−3) lies 0.56 eV above the valence-band top and 0.66 eV below the conduction-band bottom. It takes more than one electron at once (negative U), and there the charge 0 lies 0.66 eV higher by a hydrogen-like estimate, −1 lies 0.25 eV higher and −2 lies 0.46 eV higher by a hydrogen-like estimate.", "Counting from the valence-band top, the study from r²SCAN+rVV10's energies, in the same gap, has (+3/+1) at 0.08 eV; (+1/−3) unsettled at 0.40 eV.", "At a charge of −3, its 6 nearest Se (at first 2.72 to 2.86 Å away) move by under 0.05 Å on average. At a charge of +1, one Se atom nearby moves 2.5 Å, into the empty site, and then has 2 Se at 2.35 to 2.41 Å. At a charge of +3, one Se atom nearby moves 3.0 Å, into the empty site, and then has 4 Se at 2.43 to 2.80 Å.", "At a charge of −1 or above, the vacancy's holes can bond the anions around it in many ways. So further starting structures brought those anions together, or moved one towards the empty site. The most promising new structures, if any, were also relaxed in r²SCAN+rVV10, and count where it finds them clearly lower. A still lower one isn't ruled out. That near the valence-band top, and at so high a charge, (+3/+1) may not lie in the gap at all, given the error of the correction for the cell's size.", "At a charge of +3 it has in effect become Se on In's site beside a vacancy of Se. No barrier to that change was calculated, so a plain vacancy may persist, with other levels. Only the nearest neighbours are listed, so longer bonds may be left out.", "The remaining notes are on the crystal's structure and ground state.", "The crystal's relaxation moved far from the starting structure.", "At its size, the gap in r²SCAN+rVV10 is typically 20 to 40% too narrow, by our tests, and can be under half the real one."], "on_the_method": {"known_error": "This sort of defect wasn't checked systematically, but donors' levels deeper than 0.1 eV were 0.3 eV from measured ones on average, and anion vacancies' 0.5 eV."}}, "run_times": {"this_property": ["Our DFT code, r²SCAN single point, 2 runs (10 atoms): 11 s (36 k-points) and 25 s (144 k-points) on 4 vCPUs (AMD EPYC).", "Our DFT code, r²SCAN single point with band energies, 3 runs (10 atoms, 36 k-points): from 12 s (bands at 35 k-points) to 18 s (bands at 66 k-points) on 4 vCPUs (AMD EPYC), summing to 42 s.", "Our DFT code, HSE06 single point with band energies (10 atoms, 80 k-points, bands at 6 k-points): 5.1 min on 16 vCPUs (Intel Xeon).", "Our DFT code, r²SCAN single point with band energies (10 atoms, 135 k-points, bands at 4 k-points): 14 s on 4 vCPUs (Intel Xeon).", "Our DFT code, r²SCAN DFPT Γ-point phonons, permittivity and Born charges with their ground state (10 atoms, 135 k-points, 600-point k-mesh for the density and further k-points of its own for the field's response): 2.2 min on 16 vCPUs (Intel Xeon).", "pydefect, finite-size charge corrections, 55 runs: 2 to 4 s each on 4 vCPUs, summing to 2.1 min.", "Its runs, timed or not, include those on the perfect crystal, and the semilocal search for the defect's structures."]}}